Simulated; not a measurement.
{"formula": "CoPt4Cu", "space_group": "P4/mmm", "property": "magnetocrystalline anisotropy and orbital moments", "method": {"name": "r²SCAN with spin–orbit coupling, in the projected form, by second variation, summed by tetrahedra", "program": "dft", "known_error": "On 20 ferromagnetic metals in our tests, given their measured structures and orders, it had the measured easy direction for 16 and the anisotropy constant within a factor of two for 10, but another order can reverse its sign. r²SCAN has no unique form for spins that can tilt. On 60 random magnets with small cells, in the DFT code but with smearing, older PAW data and coarser k-meshes, the spin–orbit part in its multicollinear form, which we trust less, differed from the projected form's by a median of 21%, and had the other sign for 6. In the projected form, second variation came within 10% of self-consistent runs for 56 of the 58 of those that had both."}, "notes": ["The anisotropy is for 0 K, and includes the dipolar energy. We haven't tested the orbital moments against measurements.", "An element's sites are numbered as they come in the structure.", "The remaining notes are on the crystal's structure and ground state.", "r²SCAN puts the magnetic metals Cr, Fe and Co too low in energy beside many of their compounds, so one that has been made can seem unstable, most of all where that element is among its competing phases.", "r²SCAN can give a metal moments that are too large, or that the real one lacks, and can choose the wrong order."], "caution": "Some of these results are doubtful; see the notes after them.", "structure": {"cell": {"a": 2.725, "c": 11.326}, "sites": [["Co", "1a", 0, 0, 0], ["Pt", "2g", 0, 0, 0.3406], ["Pt", "2h", 0.5, 0.5, 0.1574], ["Cu", "1d", 0.5, 0.5, 0.5]], "relaxed_in": "r²SCAN", "starting_structure": "a calculated one from the Alexandria database"}, "values": {"anisotropy_constant_MJ_per_m3": 0.24, "anisotropy_energy_meV_per_magnetic_atom": 0.13, "easy_axis": "c", "direction_is_clear_of_the_k_point_error": false, "orbital_moments_μB": {"spins along c": {"Co": 0.075, "Pt1": 0.007, "Pt2": 0.071}, "spins along [110]": {"Co": 0.04, "Pt1": 0.01, "Pt2": 0.075}}}, "ground_state": {"method": "r²SCAN", "program": "dft", "energy_above_hull_meV_per_atom": 23, "magnetic_order": "antiferromagnetic"}, "notes_on_the_results": {"notes": ["In the calculated order, spins are parallel out to 11.24 Å, and opposed in all of the Co–Co pairs at 11.33 Å and in none at 11.56 Å. The real crystal's pattern can be another.", "Spin–orbit coupling is added to the collinear state by second variation. In r²SCAN the spin moments within atomic spheres are Co ±2.26, Pt1 ±0.06, Pt2 ±0.32 μB. The magnetic atoms are taken to be those of Co.", "The easy axis comes out as c. Spins at right angles to it, along [110], cost 0.127 meV per magnetic atom more, so K = 0.242 MJ/m³, to within about 0.194 from the k-points and how they are summed. K is too near its error, so which direction is easier isn't settled.", "In meV per magnetic atom, the energy along [110] less that along c is made of +0.018 from spin–orbit coupling in second variation with smearing, +0.204 from removing the smearing and −0.095 from the dipolar fields between the atoms (without a sample's shape). Half the change in each element's spin–orbit energy is Co +0.053, Pt +0.063, Cu +0.034. That splits what two elements cause together equally between them, and would add up to the first part if second order were exact. Here the shares add up to +0.150, which is far from it, so they are at best a rough guide to which element causes the anisotropy.", "Orbital moments are means over a site's atoms, projected on orthogonalised (Löwdin) atomic orbitals, in second variation, and positive where parallel to the atom's spin.", "The elements' parts add up to far more than the first part, as second order isn't enough, so second variation may be far off a self-consistent result.", "The dipolar part is summed over the spin density of the run without spin–orbit coupling. It leaves out each atom's field on itself, taking an atom to be all the points that lie nearest to it.", "In its projected form, r²SCAN sees the spin density only along the direction that is being tested, so a tilt of the spins away from that direction has no exchange field.", "By the DFT code's own check, second variation's spin–orbit part may be off even in sign, through terms of higher order in the coupling or too coarse a k-mesh.", "By the DFT code's own check, the state without spin–orbit coupling may be unstable. No lower one was sought, and it could have another anisotropy.", "The finest k-mesh has 6,534 points. The directions' energies are summed on it by tetrahedra, which have no smearing but converge more slowly with the k-mesh. The density, the spin and orbital moments and the elements' shares have a Gaussian smearing of 0.1 eV. The PAW data and the cutoff, of 627 eV, are the defaults of the DFT code."]}, "run_times": {"this_property": ["r²SCAN single point (12 atoms, 242 k-points, spin-polarised): 49 s on 4 vCPUs (Intel Xeon).", "NumPy and SciPy, dipolar sum over the spin density: 6 s on 4 vCPUs (Intel Xeon).", "r²SCAN single point with force-theorem magnetic anisotropy, continued from the converged state, 3 runs (12 atoms, 242 k-points, spin-polarised): from 2.2 min to 17 min (6,534-point k-mesh for the non-self-consistent bands) on 4 vCPUs (Intel Xeon), summing to 26 min.", "Together these used 1.8 vCPU-hours."]}}